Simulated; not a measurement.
{"formula": "Y4Mg3", "space_group": "P6/mmm", "property": "relaxed structure and formation energy", "method": {"name": "r²SCAN", "program": "dft", "known_error": "On alloys and other crystals with few anions or none in our tests, it missed measured formation enthalpies by 0.05 eV per atom and volumes by 1.5% on average. Its competing phases and elements may have used any of our builds. Put on one zero, their energies agreed within 0.13 meV per atom in nine of ten, but about one magnetic run in fifty ended in another state."}, "notes": ["A learned potential took the relaxation's first steps, and DFT finished it. No distortion of lower symmetry was looked for, except any that an order of spins or orbitals brings, so the crystal may be unstable against one.", "The hull is built from a list of measured and predicted phases of these elements, in the same method. Most of those were relaxed by a learned potential and then loosely by DFT, which in a few left the potential's cell as it was.", "In our tests the cohesive energies of 22 transition metals missed by 0.4 eV per atom on average, and a compound carries its elements' errors in proportion.", "The states at the Fermi level are averaged over about 0.1 eV.", "A label such as Y1 counts that element's sites, in the structure's order.", "The formation energy is relative to hcp Y (ferromagnetic in r²SCAN, unlike the real metal; the moments lower that metal by about 40 meV per Y atom) and hcp Mg."], "values": {"formation_energy_eV_per_atom": 0.004, "energy_above_hull_meV_per_atom": 100, "cohesive_energy_eV_per_atom": 3.08, "band_gap_eV": 0.0, "states_at_fermi_level_per_eV_per_atom": 1.54, "unenhanced_sommerfeld_coefficient_mJ_per_K2_per_mol_of_atoms": 3.62, "density_g_per_cm3": 3.51, "volume_Å3_per_atom": 28.96, "magnetic_order": "none", "dimensions_of_bonding": 3, "is_polar": false, "nearest_neighbours_Å": {"Mg–Mg": 3.03, "Y–Y": 3.14}, "neighbours": {"Y1": "9 Y (3 at 3.50 and 6 at 3.84 Å) and 6 Mg at 3.63 Å", "Y2": "8 Y (1 at 3.14, 1 at 3.22 and 6 at 3.84 Å) and 6 Mg at 3.43 Å", "Mg": "4 Mg at 3.03 Å and 8 Y (4 at 3.43 and 4 at 3.63 Å) [icosahedron]"}, "lowest_mixture_of_other_formulas": [{"formula": "YMg", "space_group": "Pm-3m", "share_of_atoms": 0.857, "formation_energy_eV_per_atom": -0.112, "structure_is_from": "the Materials Project"}, {"formula": "Y", "share_of_atoms": 0.143}], "energy_above_that_mixture_meV_per_atom": 100}, "structure": {"cell": {"a": 6.068, "c": 6.358}, "sites": [["Y", "2c", "1/3", "2/3", 0], ["Y", "2e", 0, 0, 0.2469], ["Mg", "3g", 0.5, 0, 0.5]], "relaxed_in": "r²SCAN", "before_relaxation": {"source": "a calculated one from the Alexandria database", "space_group": "P6/mmm", "cell": {"a": 6.01, "c": 6.439}, "sites": [["Y", "2c", "1/3", "2/3", 0], ["Y", "2e", 0, 0, 0.2452], ["Mg", "3g", 0.5, 0, 0.5]]}}, "notes_on_the_results": {"notes": ["Another structure of this formula, one from Alexandria in space group I4/mmm, lies 52 meV per atom below the crystal. That structure has a formation energy of −0.048 eV per atom and 29.0 Å³ per atom, and is listed with 7 atoms in its primitive cell. On its own mesh of k-points, that structure's gap is zero in r²SCAN.", "Weak moments appear on a coarse mesh of k-points, but not on the finest."]}, "run_times": {"relaxation_and_ground_state": ["The learned potential PET-MAD, first guess at the structure, which DFT may not use (7 atoms): 13 s on 4 vCPUs (AMD EPYC).", "r²SCAN single point, 19 runs: from 12 s (7 atoms, 4×4×4 k-mesh, spin-polarised) to 98 s (7 atoms, 294 k-points, spin-polarised, light settings) on 4 vCPUs (Intel Xeon), summing to 12 min.", "r²SCAN single point, 15 runs (14 atoms, spin-polarised): from 13 s (147 k-points, light settings) to 47 s (144 k-points, light settings) on 16 vCPUs (Intel Xeon), summing to 6.0 min.", "r²SCAN relaxation, 11 runs: from 12 s (7 atoms, 8×8×8 k-mesh, 5 steps) to 42 s (14 atoms, 256 k-points, spin-polarised, 7 steps) on 16 vCPUs (Intel Xeon), summing to 5.1 min.", "r²SCAN relaxation (7 atoms, 6×6×6 k-mesh, 4 steps): 17 s on 4 vCPUs (Intel Xeon).", "r²SCAN single point with band energies (7 atoms, 294 k-points, bands at 120 k-points): 18 s on 4 vCPUs (Intel Xeon).", "Together these used 3.8 vCPU-hours."]}}